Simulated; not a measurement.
{"what": "Modifying a surface, as before an etch: added Cl, on bare Au(100)", "coverage": "24 Cl atoms in the cell, which is 17.8 per nm², or 3/2 for each (1×1) cell of the unreconstructed face", "series": "The coverage changes, through 1, 4, 8, 12, 16 and 24 in the cell.", "method": "Plane-wave PAW DFT in our DFT code, with a smooth cutoff centred on 570 eV, a Γ-centred 3×3 mesh, a dipole correction, and Gaussian smearing of 0.2 eV, extrapolated to zero. Slabs and gases were relaxed in r²SCAN+rVV10. RPBE and rev-vdW-DF2 are single points on the r²SCAN+rVV10 structures and lattice, and of those only rev-vdW-DF2 has dispersion. The cell keeps the untreated lattice, so a modified layer can be strained. Energies have no zero-point, thermal or spin–orbit terms, and none is a barrier. Each slab's energy had a search for lower electronic states, spin-polarised ones included. Each gas is the lowest of a few shapes, in each functional's own lowest spin, which needn't be the measured ground state.", "starting_surface": "Au₈₀, over 134.5 Å². The slab was cut from the bulk crystal, with 5 atomic layers. The lowest 2 are held at the bulk's places. It lacks any reconstruction that needs a larger cell or another number of atoms, which the real clean face can have.", "search": "Basin hopping with short anneals, on the learned potentials PET-MAD-XS and PET-MAD-S (1.6), which have no spin, tried 25,644 structures, with the added atoms on the surface, in its bonds and beneath it. From the lowest, 400 more were tried on another learned potential. In at least one round the lowest there didn't count, as part of its layer had come off or stood too high. The lowest structures on like materials and with other added elements were also tried here, first on a learned potential. The surface's own atoms could move, but none was added or lost. A structure didn't count if a molecule had come off, if two like added atoms had bonded, if one lay among the held atoms, or if it stood over 6 Å above the starting top. As that limit had refused lower structures here, a last search of 7,008 more, and then on the other potential, allowed 9 Å. DFT calculated 21 of them and relaxed 14, with PET-MAD-S choosing the optimiser's steps. DFT ranked them without spin, apart from the few that had a search for lower states. The lowest in this cell needn't be the real surface's form, nor one that it can reach.", "known_errors": "This kind's check against measurements passed for structures, and missed for energies and levels. In r²SCAN+rVV10, 25 bond lengths of adatoms on metals, Si and Ge were off by a mean 1.3% (0.03 Å), and the commonest site was right in all 30 layers, though for I on Ni(100) the lowest structure was a rebuilt one, and not the measured overlayer. It overbound H, O, Cl and I on metals by a mean 12% of the bond to the free atom (0.41 eV in 14 cases, against a mark of 8%), and by 28% in the four with a halogen. On those 14, rev-vdW-DF2 erred by 12% and RPBE by 5%. They take the lowest calculated coverage, which can be below the measured one. In r²SCAN+rVV10, eight changes of a work function, ionisation energy or electron affinity were off by a mean 38% (0.51 eV, against a mark of 25%), and 11 of 12 measured signs were right. The largest error was 87% (2.6 eV), for O on diamond, where the search found a rebuilt layer that the real surface needn't have. Against nine measured enthalpies of reactions among main-group gases, the bare electronic energies were off by a mean 2% (0.16 eV) in r²SCAN+rVV10, 8% in RPBE, 5% in rev-vdW-DF2 and 2% in HSE06. Against four of tungsten's fluorides, which also lack spin–orbit coupling, r²SCAN+rVV10 overbound by a mean 7% (0.9 eV). Removal energies haven't been checked against measurements, and aren't etch rates. They can jump by several eV between coverages, with how well the hole heals. Of about 1,600 whose remaining atoms another calculation also reached, a fifth were over 10% lower with the rest in its lowest known form. RPBE's removal energies can be far below the others'. In one test each on Si, TiN and HfO₂, relaxing the slabs in RPBE at its own volume raised them by 1, 5 and 19% (up to 0.65 eV), which closed under a fifth of that difference. A second search, twice as hard and from another seed, ended over 0.05 eV a cell above or below the first in 3 of 78 plain overlayers, and in 33 of 76 rebuilt layers. Those 33 differed by a median 3% of the mean reaction energy (0.04 eV), and four by over 10%. On the same structures and one k-point, VASP differed from our DFT code by a mean 0.7% in both 173 reaction energies (0.01 eV) and 100 removal energies (0.03 eV). Lower structures can still have been missed. A rebuilt layer's shift of levels depends on the structure that its search ended in, which all the methods share. In 76 such layers a second search moved it by a mean 22% (0.24 eV) in r²SCAN+rVV10, and by up to 2 eV, with a change of sign. It moved 78 plain overlayers' shifts by a mean 4%, and seven of those by 0.05 to 0.5 eV.", "lowest_structure_in_r²SCAN+rVV10": "Back bonds broken in the cell: 54. Added atoms that lie beneath a neighbour: 7. Atoms other than H, N, O, S and halogens that lie over 1.2 Å from the starting places that they best match: 9 Au (up to 5.5 Å; 7 lifted by over 1.5 Å, and at most 5.1). With so many moved, another matching of the atoms could give far fewer broken and new bonds. New bonds among the surface's own atoms: 1 Au–Au.", "reaction_energies_eV (negative is downhill)": [{"reaction": "1/2 Cl₂(g) → Cl(surface)", "mean_from_the_starting_surface": {"r²SCAN+rVV10": -0.84, "RPBE": -0.41, "rev-vdW-DF2": -0.7}, "methods_on_its_sign": "they agree", "mean_from_16_to_24_in_the_cell": {"RPBE": -0.28, "rev-vdW-DF2": -0.41}}, {"reaction": "Cl(g) → Cl(surface)", "mean_from_the_starting_surface": {"r²SCAN+rVV10": -2.15, "RPBE": -1.71, "rev-vdW-DF2": -2.12}, "methods_on_its_sign": "they agree"}, {"reaction": "HCl(g) → Cl(surface) + 1/2 H₂(g)", "mean_from_the_starting_surface": {"r²SCAN+rVV10": 0.12, "RPBE": 0.49, "rev-vdW-DF2": 0.16}, "methods_on_its_sign": "they agree"}], "taking_off_an_atom": {"about": "The energy to take one atom of the surface into the gas, alone or with ligands from within 5 Å. PET-MAD-S ranked up to 12 unlike atoms that have enough within that reach, mostly with only their own and the nearest others, and DFT relaxed what the easiest of those left behind. That had no further search, so each value is an upper bound on its reaction's energy in this cell. A lone atom was taken from a modified site. Bonds and moves are net changes, since a like atom can drop into the hole. Only these products were tried.", "from_this_surface": [{"leaves_as": "AuCl₂(g)", "its_unpaired_electrons_in_r²SCAN+rVV10": 1, "energy_eV": {"RPBE": 0.4, "rev-vdW-DF2": 1.44}, "methods_on_the_sign": "they agree", "bonds_cut": {"Au–Cl": 2}, "its_ligands": "It had 2 of its 2 ligands already.", "atoms_tried": 7, "largest_move_of_the_rest_Å": 3.06, "doubts": ["Some of these results are doubtful; see the notes after them."], "notes_on_the_results": {"doubts": ["It's magnetic in r²SCAN+rVV10 (0.7 μB over all atoms) but hardly or not at all in RPBE, so that may be r²SCAN's known excess of magnetism."]}}, {"leaves_as": "AuCl(g)", "its_unpaired_electrons_in_r²SCAN+rVV10": 0, "energy_eV": {"RPBE": 1.29, "rev-vdW-DF2": 2.2}, "methods_on_the_sign": "they agree", "bonds_cut": {"Au–Cl": 3}, "net_bonds_gained_by_the_rest": {"Au–Cl": 1, "Au–Au": -1}, "its_ligands": "It had 1 of its 1 ligand already.", "atoms_tried": 7, "largest_move_of_the_rest_Å": 1.52}, {"leaves_as": "AuCl₃(g)", "its_unpaired_electrons_in_r²SCAN+rVV10": 0, "energy_eV": {"RPBE": 0.24, "rev-vdW-DF2": 1.8}, "methods_on_the_sign": "they agree", "bonds_cut": {"Au–Au": 1, "Au–Cl": 3}, "net_bonds_gained_by_the_rest": {"Au–Cl": 2, "Au–Au": -1}, "its_ligands": "It had 2 of its 3 ligands, and took 1 from other atoms.", "atoms_tried": 7, "largest_move_of_the_rest_Å": 5.28}], "from_the_starting_surface": [{"leaves_as": "Au(g)", "its_unpaired_electrons_in_r²SCAN+rVV10": 1, "energy_eV": {"r²SCAN+rVV10": 4.23, "RPBE": 2.85, "rev-vdW-DF2": 3.81}, "methods_on_the_sign": "they agree", "bonds_cut": {"Au–Au": 8}, "atoms_tried": 1, "largest_move_of_the_rest_Å": 0.12}]}, "the_modified_layer": {"about": "All in r²SCAN+rVV10, as means over each group. For the surface's own atoms, two numbers are the values before and after the modification. Bonds are judged by distance. A back bond joins two of the starting surface's atoms, other than H and terminal groups, and counts as broken once it's 25% longer or another atom has gone into it. ICOHP (more negative for a stronger covalent bond, and not a bond energy) and the bond order ICOBI come from our DFT code's own, still provisional projection, and compare only between bonds of the same elements. Bader's charges are left out where their basins are in doubt. Löwdin's depend on the projection, and show only trends.", "added_atoms": [{"atoms": "9 Cl, bonded to 1 Au", "height_over_those_Å": 0.89, "Bader_charge_e": -0.35, "Löwdin_charge_e": -0.37, "Cl–Au": {"length_Å": 2.29, "range_Å": [2.27, 2.33], "ICOHP_eV": -2.9, "ICOBI": 0.49}}, {"atoms": "8 Cl, bonded to 2 Au", "height_over_those_Å": 1.52, "Bader_charge_e": -0.34, "Löwdin_charge_e": -0.34, "Cl–Au": {"length_Å": 2.43, "range_Å": [2.29, 2.68], "ICOHP_eV": -1.94, "ICOBI": 0.31}}, {"atoms": "6 Cl, bonded to 2 Au, with at least one of those over 0.6 Å above it", "height_over_those_Å": -0.6, "Bader_charge_e": -0.29, "Löwdin_charge_e": -0.26, "Cl–Au": {"length_Å": 2.358, "range_Å": [2.29, 2.6], "ICOHP_eV": -2.32, "ICOBI": 0.36}}, {"atoms": "1 Cl, bonded to 1 Au, with at least one of those over 0.6 Å above it", "height_over_those_Å": -0.97, "Bader_charge_e": -0.38, "Löwdin_charge_e": -0.4, "Cl–Au": {"length_Å": 2.301, "ICOHP_eV": -2.83, "ICOBI": 0.47}}], "lowest_and_highest_added_atom_over_the_starting_top_Å": [-0.01, 6.91], "mean_distance_to_the_nearest_like_added_atom_Å": {"Cl": 3.27}, "the_surface's_atoms": [{"atoms": "8 Au, bonded to 1 Cl of the added atoms", "rise_Å": -0.07, "Bader_charge_e": [0.0, 0.15], "change_of_Löwdin_charge_e": 0.16, "back_bonds_an_atom": {"before": 10.0, "kept": 7.5, "broken": 2.5}, "kept_back_bonds": {"to": "Au", "length_Å": [2.894, 2.874], "ICOHP_eV": [-0.66, -0.72], "ICOBI": [0.098, 0.114]}}, {"atoms": "4 Au, bonded to 2 Cl of the added atoms", "rise_Å": 0.26, "Bader_charge_e": [-0.04, 0.32], "change_of_Löwdin_charge_e": 0.37, "back_bonds_an_atom": {"before": 8.0, "kept": 4.5, "broken": 3.5}, "kept_back_bonds": {"to": "Au", "length_Å": [2.888, 2.904], "ICOHP_eV": [-0.67, -0.67], "ICOBI": [0.107, 0.111]}}, {"atoms": "3 lifted Au, bonded to 2 Cl of the added atoms", "rise_Å": 3.96, "Bader_charge_e": [-0.05, 0.44], "change_of_Löwdin_charge_e": 0.42, "back_bonds_an_atom": {"before": 8.0, "kept": 0.3, "broken": 7.7, "new": {"Au": 0.7}}, "kept_back_bonds": {"to": "Au", "length_Å": [2.899, 2.76], "ICOHP_eV": [-0.83, -0.98], "ICOBI": [0.142, 0.18]}}, {"atoms": "4 lifted Au, bonded to 4 Cl of the added atoms", "rise_Å": 4.54, "Bader_charge_e": [-0.05, 0.84], "change_of_Löwdin_charge_e": 0.92, "back_bonds_an_atom": {"before": 8.0, "kept": 0.5, "broken": 7.5}, "kept_back_bonds": {"to": "Au", "length_Å": [2.896, 3.609], "ICOHP_eV": [-0.84, -0.06], "ICOBI": [0.143, 0.022]}}], "broken_back_bonds_in_the_cell": 54}, "levels_eV": {"work_function_before_and_after": {"r²SCAN+rVV10": [5.12, 6.59], "RPBE": [4.85, 6.3], "rev-vdW-DF2": [5.31, 6.58]}, "its_change": {"RPBE": 1.45, "rev-vdW-DF2": 1.27}}, "other_structures": {"others_that_r²SCAN+rVV10_relaxed_to_within_0.01_to_0.2_eV_a_cell": 2, "some_with_other_sites_or_bonds (which needn't be the next lowest)": [{"r²SCAN+rVV10_energy_above_this_one_eV_a_cell": 0.03, "added_atoms": "9 Cl bonded to 2 Au; 8 Cl bonded to 1 Au; 7 Cl bonded to 2 Au, with at least one of those over 0.6 Å above it. Broken bonds of the surface's own: 57. New ones: 4."}, {"r²SCAN+rVV10_energy_above_this_one_eV_a_cell": 0.28, "added_atoms": "12 Cl bonded to 1 Au; 9 Cl bonded to 2 Au, with at least one of those over 0.6 Å above it; 2 Cl bonded to 1 Au, with at least one of those over 0.6 Å above it; 1 Cl bonded to 3 Au, with at least one of those over 0.6 Å above it. Broken bonds of the surface's own: 44."}, {"r²SCAN+rVV10_energy_above_this_one_eV_a_cell": 0.39, "added_atoms": "10 Cl bonded to 1 Au; 10 Cl bonded to 2 Au, with at least one of those over 0.6 Å above it; 3 Cl bonded to 2 Au; 1 Cl bonded to 1 Au, with at least one of those over 0.6 Å above it. Broken bonds of the surface's own: 53."}]}, "structure": {"about": "Relaxed in r²SCAN+rVV10, in Cartesian Å, and without its 48 deepest atoms.", "cell": [[11.597, 0.0, 0.0], [0.0, 11.597, 0.0], [0.0, 0.0, 28.0]], "added": ["Cl 6.47 11.06 17.09", "Cl 4.17 8.84 16.68", "Cl 4.96 2.99 16.53", "Cl 9.47 2.56 16.27", "Cl 11.15 5.24 15.76", "Cl 3.45 5.60 15.37", "Cl 6.85 7.34 15.07", "Cl 2.96 1.04 14.87", "Cl 11.15 1.05 13.90", "Cl 6.47 0.04 13.82", "Cl 9.25 9.09 13.67", "Cl 1.45 3.74 13.59", "Cl 4.16 9.31 13.50", "Cl 7.94 4.66 13.47", "Cl 10.28 6.31 12.19", "Cl 5.09 2.79 12.04", "Cl 1.29 8.54 11.99", "Cl 4.16 6.02 11.98", "Cl 8.52 1.78 11.85", "Cl 1.98 1.08 11.24", "Cl 6.80 9.10 11.12", "Cl 10.92 11.06 10.59", "Cl 0.58 4.08 10.45", "Cl 7.37 5.44 10.17"], "others": ["Au 5.33 10.22 15.31", "Au 3.20 3.34 15.08", "Au 7.96 1.32 15.04", "Au 6.44 3.88 15.02", "Au 11.20 3.14 14.87", "Au 8.55 6.91 13.63", "Au 3.13 11.04 12.36", "Au 10.26 2.88 10.85", "Au 8.84 10.06 10.68", "Au 4.31 1.37 10.14", "Au 4.25 4.31 10.11", "Au 4.27 7.45 10.07", "Au 4.39 10.19 10.05", "Au 10.17 7.51 10.05", "Au 1.42 7.35 10.00", "Au 7.11 1.29 9.97", "Au 8.74 2.87 8.25", "Au 8.85 5.76 8.21", "Au 0.01 0.03 8.19", "Au 2.86 0.03 8.18", "Au 2.85 5.77 8.17", "Au 5.74 5.81 8.17", "Au 11.58 2.85 8.15", "Au 5.77 2.92 8.15", "Au 2.86 2.89 8.14", "Au 5.83 8.69 8.14", "Au 8.71 11.58 8.12", "Au 8.67 8.71 8.11", "Au 0.04 5.84 8.11", "Au 2.88 8.78 8.08", "Au 11.57 8.78 8.06", "Au 5.79 11.57 8.04"]}, "run_times": ["r²SCAN+rVV10 relaxation of the starting surface in our DFT code, with other functionals' single points (80 atoms): 1,830 s on 16 vCPUs (AMD EPYC).", "r²SCAN+rVV10 relaxations of a gas in our DFT code, with other functionals' single points, 8 runs (1 to 4 atoms): 29 to 2,242 s each on 8 vCPUs (AMD EPYC, AMD EPYC 9755).", "relaxations with the treatment undone, on the learned potential PET-MAD-S (1.6): 38 s on 32 vCPUs (AMD EPYC 9755).", "r²SCAN+rVV10 relaxations of the surfaces that products leave behind, in our DFT code, with other functionals' single points, 2 runs (79 to 101 atoms): 999 to 7,021 s each on 32 vCPUs (AMD EPYC).", "basin hopping on the learned potentials PET-MAD-XS and PET-MAD-S (1.6), 3 runs (104 atoms): 1,933 to 3,445 s each on 16 vCPUs (AMD EPYC, Intel Xeon).", "random changes to structures, with no calculation, 4 runs: 5 to 6 s each on 4 vCPUs (AMD EPYC).", "relaxations with a learned potential, and not DFT, 7 runs (104 atoms): 1 to 40 s each on one shared H100.", "r²SCAN+rVV10 relaxations of a coverage's candidates in our DFT code, with other functionals' single points, 4 runs (104 atoms): 2,074 to 7,651 s each on 32 vCPUs (AMD EPYC, AMD EPYC 9755, Intel Xeon 6975P-C).", "a look for atoms to remove, on the learned potential PET-MAD-S (1.6): 96 s on 32 vCPUs (AMD EPYC 9755)."]}